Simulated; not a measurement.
{"formula": "HfAlSi", "space_group": "Cmcm", "property": "electric field gradients and quadrupole couplings", "method": {"name": "r²SCAN", "program": "dft", "known_error": "In our tests on 74 crystals, 83 quadrupole couplings of various elements lay typically 10% from the measured ones, and within 25% four times in five, though small ones can be far off."}, "notes": ["The gradients are for atoms at rest. Vzz is the tensor's principal value of largest size. A coupling is the size of eQVzz/h, for the isotope's tabulated quadrupole moment Q (Stone, IAEA, INDC(NDS)-0833, 2021).", "Spin–orbit coupling is left out, which can move the gradients at and beside Hf. In our tests it moved some heavy elements' by next to nothing, and Bi's in Bi₂Se₃ by over half."], "caution": "Some of these results are doubtful; see the notes after them.", "structure": {"cell": {"a": 3.841, "b": 14.154, "c": 3.732}, "sites": [["Hf", "4c", 0, 0.0917, 0.25], ["Al", "4c", 0, 0.7499, 0.25], ["Si", "4c", 0, 0.4357, 0.25]], "relaxed_in": "r²SCAN", "starting_structure": "a calculated one from the Alexandria database"}, "values": {"sites": {"Hf": {"Vzz_1e21_V_per_m2": -7.49, "asymmetry": 0.61, "isotope": "177Hf", "quadrupole_coupling_size_MHz": 610, "highest_NQR_line_MHz": 126}, "Al": {"Vzz_1e21_V_per_m2": 0.07, "asymmetry": 0.86, "Vzz_axis": "along b", "isotope": "27Al", "quadrupole_coupling_size_MHz": 0.254, "highest_NQR_line_MHz": 0.069}, "Si": {"Vzz_1e21_V_per_m2": 4.77, "asymmetry": 0.56}}}, "ground_state": {"method": "r²SCAN", "program": "dft", "energy_above_hull_meV_per_atom": 88, "magnetic_order": "none"}, "notes_on_the_results": {"notes": ["At Al, a coarser mesh of k-points changes the gradient by 17%.", "By Löwdin's projections, Al's p orbital along the axis of Vzz holds 0.77 electrons, and the two across it 0.71 each on average. These counts move charge from anions to cations, so they compare only between sites with like neighbours, and to about 0.03 electron. In our tests an imbalance of under 0.2 electron followed the gradient poorly.", "At Hf and Si, a coarser mesh of k-points may change the gradient by up to a quarter, or by 0.04 × 10²¹ V/m² where it is small.", "Where the asymmetry is near 1, Vzz's sign and axis say little."]}, "run_times": {"this_property": ["r²SCAN single point with electric field gradients (6 atoms, 3,822 k-points): 15 s on 16 vCPUs (AMD EPYC).", "r²SCAN single point with electric field gradients (6 atoms, 1,872 k-points): 30 s on 4 vCPUs (Intel Xeon).", "r²SCAN single point (6 atoms, 972 k-points): 19 s on 4 vCPUs (AMD EPYC).", "Together these used 7.3 vCPU-minutes."]}}